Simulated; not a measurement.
{"formula": "Cu5MnF12", "space_group": "C2/m", "property": "effective masses", "method": {"name": "r²SCAN+U without spin–orbit coupling or phonons, as the bare bands' conductivity masses, averaged over each edge's carriers at 300 K", "program": "The DFT code and BoltzTraP2 26.3.1"}, "notes": ["A carrier's mass is the harmonic mean over directions.", "The distance to the next band is the least at one k-point, among the states within 0.1 eV of the edge.", "The moments are held in their order, which a real crystal may have lost at 300 K. Another order, even of nearly the same energy, can halve or double a heavy mass.", "Values are capped at 50 mₑ. A heavier mass is only rough, and the interpolation's noise can make it far too light.", "The calculated cell is nearly 6 copies of a smaller one. That folds the bands, so the next band can be the same one, brought from another wavevector.", "These masses can depend strongly on the U, and with the same U two codes differed by a quarter in one of our tests. Real carriers in such a crystal may hop as small polarons, which are left out.", "The remaining notes are on the crystal's structure and ground state.", "r²SCAN+U can choose the wrong magnetic order, or give one to a crystal that really has none."], "caution": "Some of these results are doubtful; see the notes after them.", "values": {"electron_mass_mₑ": 3.1, "electron_masses_by_direction_mₑ": {"along b": 2.0, "along a": 2.1, "normal to the ab plane": "over 50"}, "electron_density_of_states_mass_mₑ": 2.6, "effective_density_of_conduction_states_at_300_K_per_cm3": 1.1e+20, "distance_to_the_next_conduction_band_of_its_spin_eV": 0.17, "hole_mass_mₑ": 2.5, "hole_masses_by_direction_mₑ": {"along a": 1.3, "along b": 2.6, "normal to the ab plane": "over 50"}, "hole_density_of_states_mass_mₑ": 3.9, "effective_density_of_valence_states_at_300_K_per_cm3": 1.9e+20, "distance_to_the_next_valence_band_of_its_spin_eV": 0.32}, "structure": {"cell": {"a": 6.555, "b": 6.452, "c": 9.903, "beta": 95.07}, "sites": [["Cu", "2a", 0, 0, 0], ["Cu", "4i", 0.0104, 0, 0.67], ["Cu", "4i", 0.4965, 0, 0.1636], ["Mn", "2d", 0, 0.5, 0.5], ["F", "4g", 0, 0.2938, 0], ["F", "4i", 0.1926, 0, 0.4816], ["F", "4i", 0.2077, 0, 0.1516], ["F", "4i", 0.2135, 0, 0.8235], ["F", "8j", 0.0037, 0.2958, 0.6691]], "relaxed_in": "r²SCAN+U (U = 1.7 eV on Mn)", "starting_structure": "a guess, made by putting other elements into another crystal's structure, and relaxing or resizing it with learned potentials"}, "ground_state": {"method": "r²SCAN+U", "program": "dft", "energy_above_hull_meV_per_atom": 13, "magnetic_order": "antiferromagnetic"}, "notes_on_the_results": {"notes": ["Electrons: 2.05 mₑ along b, 2.11 along a and over 100000 normal to the ab plane, with a harmonic mean of 3.12. Their density-of-states mass, with all bands and valleys, is 2.62 mₑ. At the edge's own wavevector, the next band of its spin lies 0.20 eV higher. Among the states within 0.1 eV of the edge, that vertical distance falls to about 0.17 eV.", "Holes: 1.26 mₑ along a, 2.58 along b and over 100000 normal to the ab plane, with a harmonic mean of 2.55. Their density-of-states mass, with all bands and valleys, is 3.88 mₑ. At the edge's own wavevector, the next band of its spin lies 0.50 eV lower. Among the states within 0.1 eV of the edge, that vertical distance falls to about 0.32 eV.", "The gap of these bands, 0.24 eV, is well under HSE06's, 2.05, but HSE06 can overstate the gaps of such compounds, so either may be the nearer.", "The real crystal may be a metal, without these band edges.", "The remaining notes are on the crystal's structure and ground state.", "In its magnetic order, a distortion shifts atoms by up to 0.01 Å, which is averaged out in the structure that is given.", "The crystal has moments on Cu, which has no U, and in our tests on such compounds so narrow a gap in r²SCAN+U was typically a seventh of HSE06's."], "on_the_method": {"known_error": "We have no test on magnets or on bands as narrow as its electrons', whose masses depend strongly on the functional and the U, and whose real carriers often hop as small polarons."}}, "run_times": {"this_property": ["r²SCAN+U single point with band energies, 8 runs (36 atoms, 100 k-points, spin-polarised): from 41 s (bands at 2 k-points) to 4.5 min (bands at 222 k-points) on 16 vCPUs (AMD EPYC), summing to 20 min.", "BoltzTraP2, band interpolation and Boltzmann transport (36 atoms, 10 bands, 302 irreducible k-points): 7 s on 4 vCPUs (AMD EPYC).", "Together these used 5.5 vCPU-hours."]}}